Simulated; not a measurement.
{"property": "segregation of a dopant, solute or vacancy to a planar fault", "host": "Ru", "host_structure": "hcp", "fault": "I2 stacking fault on (0 0 0 1)", "guest": "Cu on a site of Ru", "series": ["Guests on sites of Ru at the I2 stacking fault on (0 0 0 1) in hcp Ru"], "definition": "A segregation energy is that of the cell with the guest at a site, less that with it at the reference, 11.8 Å from the fault's middle. A negative one means that the fault binds the guest.", "method": "r²SCAN, with plane waves and PAW, in a fixed periodic cell of 144 sites, in which the faults lie 26 Å apart and the guest 9.4 Å from its images. The learned potential PET-MAD, which knows no charge, relaxed 15 starts, with the guest or its neighbours pushed off each site. r²SCAN relaxed every atom, from each ideal site, keeping each start's symmetry. The plane waves faded out smoothly about a cutoff of 450 eV, with Gaussian smearing of 0.2 eV, and energies are taken to zero width. It was relaxed on 4×4×1 k-points, and its energy is on 7×7×2. The DFT code's search for lower electronic states ran on each final structure, on the coarser mesh, and included magnetic ones. PBEsol and RPBE repeated the main sites as single points on r²SCAN's structures, at 360 and 360 eV. The structures were scaled by 0.996 for PBEsol and 1.011 for RPBE, which brings the pure host to that functional's own volume. There is no spin–orbit coupling, and no vibration or temperature. Neighbours are listed out to 3.22 Å, or to 1.22 times the nearest one's distance if that is more.", "known_errors": "No segregation energy has been checked directly. The changes that they imply in an intrinsic fault's energy missed their check against four measured alloys of Cu and Ag, with 5 to 10% of solute: all fell, as measured, but the median error was 75% (8 mJ/m²), and the three of Cu fell too far. Wider or longer cells, or denser k-meshes, moved the energies of ten substitutional solutes in nonmagnetic elemental metals by 0.005 eV (5%) on average, and at most by 0.02. Larger cells weren't tried in compounds. A search with three times the starts and no symmetry changed one of 13 cases drawn at random, none of them an interstitial, by over 0.01 eV. That was Ni in TiN, by 0.06, which can leave its site in several directions. A metal's expansion is an estimate, corrected by the finer mesh's stress and a guessed stiffness, and can differ by 0.05 Å from its relaxed structure's.", "doubts": ["Some of these results are doubtful; see the notes after them."], "segregation_energy_on_the_site_nearest_the_fault's_middle_eV": {"r2SCAN": -0.362, "PBEsol": -0.351, "RPBE": -0.35}, "sites": [{"height_ang": -1.11, "segregation_energy_eV": {"r2SCAN": -0.362, "PBEsol": -0.351, "RPBE": -0.35}, "r2SCAN": {"without_the_guest": {"stacking": "cubic", "neighbours_ang": "3 Ru at 2.643, 6 Ru at 2.704, 3 Ru at 2.720", "bader_charge_e": -0.01}, "neighbours_ang": "3 Ru at 2.674, 2 Ru at 2.698, 1 Ru at 2.711, 2 Ru at 2.734, 4 Ru at 2.741", "move_off_the_site_ang": 0.05, "bader_charge_e": 0.07, "segregation_on_the_coarser_mesh_eV": -0.341}}, {"height_ang": -3.25, "segregation_energy_eV": {"r2SCAN": -0.06, "PBEsol": -0.06, "RPBE": -0.058}, "r2SCAN": {"without_the_guest": {"stacking": "hexagonal", "neighbours_ang": "3 Ru at 2.627, 3 Ru at 2.643, 6 Ru at 2.704", "bader_charge_e": 0.01}, "neighbours_ang": "3 Ru at 2.660, 3 Ru at 2.671, 6 Ru at 2.700", "move_off_the_site_ang": 0.02, "bader_charge_e": 0.07, "segregation_on_the_coarser_mesh_eV": -0.063}}, {"height_ang": -5.36, "segregation_energy_eV": {"r2SCAN": 0.053}, "r2SCAN": {"without_the_guest": {"stacking": "hexagonal", "neighbours_ang": "3 Ru at 2.627, 3 Ru at 2.648, 6 Ru at 2.704", "bader_charge_e": 0.0}, "neighbours_ang": "6 Ru at 2.644, 6 Ru at 2.708", "move_off_the_site_ang": 0.02, "bader_charge_e": 0.07, "segregation_on_the_coarser_mesh_eV": 0.044}}, {"height_ang": -9.63, "segregation_energy_eV": {"r2SCAN": -0.034}, "r2SCAN": {"without_the_guest": {"stacking": "hexagonal", "neighbours_ang": "6 Ru at 2.643, 6 Ru at 2.704", "bader_charge_e": 0.0}, "neighbours_ang": "6 Ru at 2.653, 6 Ru at 2.707", "move_off_the_site_ang": 0.0, "bader_charge_e": 0.07, "segregation_on_the_coarser_mesh_eV": -0.04}}, {"height_ang": -11.76, "role": "the reference", "stands_at_eV": 0.0, "r2SCAN": {"without_the_guest": {"stacking": "hexagonal", "neighbours_ang": "6 Ru at 2.641, 6 Ru at 2.704", "bader_charge_e": 0.0}, "neighbours_ang": "6 Ru at 2.650, 6 Ru at 2.707", "move_off_the_site_ang": 0.0, "bader_charge_e": 0.07}}], "change_in_the_fault's_energy_for_each_percent_of_those_sites_mJ_per_m2": {"about": "It's an estimate for dilute guests spread at random, with no segregation. One part sums the energies on the 6 atomic planes of Ru nearest the fault, and is uncertain by about 5.2, from the reference alone. The other is from the fault's own stress, as each per cent changes the lattice by −0.029%, taken as alike along all axes.", "r2SCAN": -19.7, "its_parts": {"from_the_sites": -18.7}}, "relaxation_volume_at_the_reference_from_the_cell's_pressure_r2SCAN_ang3": -1.2, "clean_fault_r2SCAN": {"energy_mJ_per_m2": 661, "expansion_along_the_normal_ang": 0.08, "volume_for_each_site_ang3": 13.54}, "perfect_crystal_r2SCAN": {"space_group": "P6_3/mmc (194)", "unstrained_cell_to_which_the_indices_refer": {"a_ang": 2.704, "b_ang": 2.704, "c_ang": 4.263, "alpha": 90.0, "beta": 90.0, "gamma": 120.0}, "bulk_modulus_at_fixed_shape_and_sites_GPa": 338}, "structures_r2SCAN": {"about": "The atoms are those nearest the guest, in Å from it, with z along the fault's normal.", "cell_ang": [[8.113, -4.684, 0.0], [0.0, 9.368, 0.0], [-1.352, -0.781, 25.654]], "at_a_height_of_-1.11_ang": ["Cu 0.000 0.000 0.000", "Ru -1.335 -0.771 -2.182", "Ru 0.007 1.551 -2.180", "Ru 1.347 -0.769 -2.180", "Ru 0.013 -1.579 2.188", "Ru -1.361 0.801 2.188", "Ru 1.387 0.801 2.187", "Ru 1.356 2.374 -0.043", "Ru 2.734 -0.013 -0.043", "Ru 1.375 -2.369 -0.044", "Ru -1.364 2.375 -0.044", "Ru -1.382 -2.369 -0.043", "Ru -2.743 -0.012 -0.043", "Ru -2.678 -1.546 2.172", "Ru 0.007 -3.108 -2.174", "Ru -2.688 1.560 -2.174", "Ru 2.708 -1.547 2.170", "Ru 0.014 3.119 2.170", "Ru 2.704 1.561 -2.175", "Ru 0.005 0.003 -4.292", "Ru -1.345 -0.777 4.309", "Ru 0.005 1.561 4.308", "Ru 1.355 -0.777 4.308", "Ru -1.329 -3.885 2.185", "Ru -4.029 0.792 2.185", "Ru 1.359 -3.888 2.184", "Ru -2.688 3.120 2.184", "Ru -1.345 3.910 -2.185", "Ru 2.713 -3.120 -2.185", "Ru -0.004 4.679 -0.049"], "at_the_reference": ["Cu 0.000 0.000 0.000", "Ru 1.340 0.774 -2.148", "Ru 1.343 0.776 2.149", "Ru -0.001 -1.552 2.150", "Ru -0.004 -1.553 -2.149", "Ru -1.344 0.775 2.150", "Ru -1.347 0.773 -2.149", "Ru -1.355 -2.343 0.000", "Ru -2.706 -0.002 0.000", "Ru 1.352 2.346 -0.001", "Ru 2.708 -0.002 -0.001", "Ru 1.356 -2.344 0.000", "Ru -1.352 2.347 0.000", "Ru 2.695 -1.562 -2.124", "Ru -0.005 3.115 -2.124", "Ru 2.700 -1.560 2.124", "Ru -0.001 3.118 2.124", "Ru -2.702 -1.560 2.123", "Ru -2.705 -1.562 -2.124", "Ru -0.003 -0.002 -4.253", "Ru 0.002 0.001 4.256", "Ru 2.702 3.122 -2.129", "Ru 4.055 0.779 -2.129", "Ru -1.352 -3.906 2.130", "Ru 1.351 -3.906 2.130", "Ru 1.348 -3.909 -2.129", "Ru -4.059 0.782 2.130", "Ru -2.707 3.123 2.130", "Ru -2.711 3.122 -2.129", "Ru 4.056 2.342 0.000"]}, "notes_on_the_results": {"doubts": ["The two farthest sites differ by 0.034 eV, or 9% of the largest energy near the fault, so the reference is that uncertain."]}, "run_times": ["r²SCAN relaxation of the perfect crystal, in the DFT code (2 atoms): 19 s on 8 vCPUs (AMD EPYC).", "r²SCAN relaxation of a fault, with single points of it and of the perfect crystal, in the DFT code (12 atoms): 246 s on 16 vCPUs (AMD EPYC).", "a search of a guest's sites and forms on the learned potential PET-MAD (144 atoms): 45 s on 16 vCPUs (Intel Xeon).", "r²SCAN runs of the wide cell without a guest, in the DFT code, 2 runs (144 atoms): 124 to 395 s each on 16 vCPUs (AMD EPYC).", "r²SCAN relaxation and single point of a guest at one site, in the DFT code, 5 runs (144 atoms): 2,002 to 2,802 s each on 16 vCPUs (AMD EPYC).", "PBEsol search for the perfect crystal's volume, in the DFT code (2 atoms): 7 s on 8 vCPUs (AMD EPYC).", "PBEsol single points on r²SCAN's structures, in the DFT code, 3 runs (144 atoms): 832 to 944 s each on 16 vCPUs (AMD EPYC).", "RPBE search for the perfect crystal's volume, in the DFT code (2 atoms): 9 s on 8 vCPUs (AMD EPYC).", "RPBE single points on r²SCAN's structures, in the DFT code, 3 runs (144 atoms): 798 to 979 s each on 16 vCPUs (AMD EPYC)."]}